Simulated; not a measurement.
{"what": "The passage of one Ti atom through monolayer 1H-MoSe₂ with two neighbouring empty Se columns.", "series": ["Metals through monolayer 1H-MoSe₂ with two neighbouring empty Se columns (the metal changes)", "Ti through openings in monolayer 1H-MoSe₂ (the opening changes)"], "method": "Plane-wave PAW DFT in our DFT code, with a smooth cutoff about 450 eV, Gaussian smearing of 0.01 eV, a dipole correction and a search for lower electronic states at each minimum and top. Structures, and every value that names no other method, are from r²SCAN+rVV10 on Γ alone, at its own lattice constant. The values of HSE06+rVV10, rev-vdW-DF2, RPBE are single points at those structures, and not their own minima or saddles. HSE06's rVV10 has our DFT code's own fitted damping. RPBE has no dispersion. Each value under energies includes the change that r²SCAN+rVV10 gave on a Γ-centred 3×3 k-mesh. The periodic cell is neutral, with one guest, and the sheet free-standing, with no substrate, metal film or field. Energies are static, with no zero-point or thermal terms, and with collinear spin and no spin–orbit coupling.", "search": "The learned potential PET-MAD-S 1.6 proposed the structures: it dropped the atom on up to ten spots of each face (or of one, where they're alike) and put it at 16 random places in the sheet, all within 3.1 Å of the defect's middle, and relaxed 14 ways through, of which 1 had its minima relaxed in DFT. The minima and tops given here were then relaxed in r²SCAN+rVV10, with every atom free and the cell fixed, the tops by a climbing elastic band. The atom was also dropped into the widest channel, and straight over the potential's best landing, in r²SCAN+rVV10 itself. The path is the lowest over all those hops, which may be joined through copies by symmetry. Hops that looked far lower than the highest weren't climbed. No path was tried on which the atom stays behind in place of one of the sheet's, so a lower route may exist.", "lab_check": "The barriers are unchecked, as we found no measured one for a metal's passage through a known opening. Against related measurements, mostly on supported sheets or bulk crystals, r²SCAN+rVV10 missed two of our marks. Taking a top under the free atom's energy plus 0.3 eV as passable, it gave 4 of 5 reported outcomes (3 of them inferred with DFT's help), but not the only one that was blocked, Au at bilayer silica. For K on graphene it gave a binding 46% (0.46 eV) stronger, and a height just over 7% lower, than those on graphite, against marks of 25% and 7%. It met our marks on 6 bond lengths in graphene's holes (1.2% off on average; 4 are EXAFS fits of N-doped carbon powders) and on adatoms' sites and magnetism (5 of 6 right, but not Co's site).", "known_errors": "The search can miss a lower path or minimum. A second one, with other random starts and twice the effort, moved 5 of 58 random cases' barriers by over 0.1 eV: one down by 0.4 eV (53%), and four up by 8 to 14%. Another learned potential led DFT to a barrier over 0.1 eV lower in 2 of 27 (by 4 to 5%), and to such a deeper minimum in 1 of 28 (by 7% of its binding). Cells about twice as large moved 10 barriers by 0.05 eV on average (1.5% of their mean, but 45% of the smallest), and their binding energies by up to 7%, though the cases that depend most on the k-mesh weren't among them. In 4 cases VASP, on the same structures, differed by up to 0.02 eV in the barrier (at most 8%) and up to 0.13 eV in the binding energy (29% of that one).", "definitions": "A minimum counts if the guest has pulled none of the sheet's atoms from its place and lies within 3.9 Å of the defect's axis, or else only where no other was found. A landing is the lowest such one that an atom dropped from that side relaxed into, which can lie within the sheet, or at which the proposed paths stopped at over 2.2 Å from the middle on that side, if the way from there has the same top. A barrier is the path's top over that landing, so it leaves out the energy to get away again afterwards. The binding energy is the free atom's and the empty sheet's, less that of the deepest minimum that counts, which needn't lie on the path. A height is over the sheet's middle plane, as that lies about the atom. The solid metal is hcp Ti.", "empty_sheet": {"cell": "Mo27Se50", "unstrained_lattice_constant_A": 3.304, "faces_are_alike": true, "widest_straight_channel_radius_to_the_nuclei_A": 2.0, "cell_moment_muB": {"r²SCAN+rVV10": 0.0, "HSE06+rVV10": 0.0, "rev-vdW-DF2": 0.0, "RPBE": 0.0}, "highest_filled_and_lowest_empty_level_from_the_upper_vacuum_eV": {"r²SCAN+rVV10": [-5.41, -4.77], "HSE06+rVV10": [-5.7, -4.52]}, "about": "This is the lowest form that was found from starts near the plain cut. One whose atoms have hopped to other sites could be lower.", "largest_move_as_the_opening_relaxed_A": 1.86}, "free_atom_moment_muB": {"r²SCAN+rVV10": 4.0, "HSE06+rVV10": 2.0, "rev-vdW-DF2": 3.47, "RPBE": 3.67}, "outcome": "In r²SCAN+rVV10 the opening holds the atom 3.5 eV more tightly than the perfect sheet does, so getting away costs more than passing.", "energies": {"barrier_from_above_eV": {"r²SCAN+rVV10": 0.86, "HSE06+rVV10": 0.48, "rev-vdW-DF2": 0.88, "RPBE": 0.98}, "binding_energy_eV": {"r²SCAN+rVV10": 5.48, "HSE06+rVV10": 5.36, "rev-vdW-DF2": 5.79, "RPBE": 4.98}, "top_over_the_free_atom_eV": {"r²SCAN+rVV10": -4.59, "HSE06+rVV10": -4.7, "rev-vdW-DF2": -4.98, "RPBE": -4.11}, "top_over_the_deepest_minimum_eV": {"r²SCAN+rVV10": 0.89, "HSE06+rVV10": 0.66, "rev-vdW-DF2": 0.81, "RPBE": 0.87}, "deepest_minimum_over_the_solid_metal_eV": {"r²SCAN+rVV10": -0.61}, "top_over_the_solid_metal_eV": {"r²SCAN+rVV10": 0.28}, "deepest_minimum_over_an_adatom_on_the_perfect_sheet_eV": {"r²SCAN+rVV10": -3.5, "HSE06+rVV10": -3.5, "rev-vdW-DF2": -3.62, "RPBE": -3.39}, "top_over_an_adatom_on_the_perfect_sheet_eV": {"r²SCAN+rVV10": -2.61, "HSE06+rVV10": -2.84, "rev-vdW-DF2": -2.81, "RPBE": -2.52}}, "agreement": {"barrier_from_above": "The 4 functionals span 0.50 eV (58% of r²SCAN+rVV10's value), and agree on the sign.", "binding_energy": "The 4 functionals span 0.81 eV (15% of r²SCAN+rVV10's value), and agree on the sign.", "top_over_the_free_atom": "The 4 functionals span 0.87 eV (19% of r²SCAN+rVV10's value), and agree on the sign."}, "rates": {"about": "log₁₀ of the passages a second of an atom at the upper landing, by Arrhenius's law with an assumed, and not calculated, attempt frequency of 10¹³ per second. It leaves out getting away on the far side, and the atom's leaving by easier ways.", "at_100_C": {"r²SCAN+rVV10": 1.4, "HSE06+rVV10": 6.5, "rev-vdW-DF2": 1.1, "RPBE": -0.2, "spread_in_decades": 6.8}, "at_400_C": {"r²SCAN+rVV10": 6.6, "HSE06+rVV10": 9.4, "rev-vdW-DF2": 6.4, "RPBE": 5.7, "spread_in_decades": 3.7}}, "landing_from_above": {"height_A": 1.68, "nearest_neighbours_A": {"Se": [2.51, 2.55, 2.68], "Mo": [2.54, 2.56]}, "guest_hirshfeld_moment_muB": 0.0, "guest_bader_charge_e": 1.23, "largest_move_of_a_sheet_atom_A": 0.23, "cell_moment_muB": {"r²SCAN+rVV10": 0.0, "HSE06+rVV10": 0.0, "rev-vdW-DF2": 0.0, "RPBE": 0.0}, "highest_filled_and_lowest_empty_level_from_the_upper_vacuum_eV": {"r²SCAN+rVV10": [-5.14, -4.71], "HSE06+rVV10": [-5.41, -4.65]}}, "deepest_minimum": {"height_A": 1.64, "nearest_neighbours_A": {"Mo": [2.5, 2.73, 2.81, 3.27], "Se": [2.51, 2.55, 2.62]}, "guest_hirshfeld_moment_muB": 0.81, "guest_bader_charge_e": 1.27, "sheet_bonds_opened": ["Mo–Mo from 2.52 to 3.35 Å", "Mo–Mo from 2.70 to 4.14 Å"], "sheet_bonds_made": ["Mo–Mo from 3.89 to 2.38 Å"], "largest_move_of_a_sheet_atom_A": 1.3, "cell_moment_muB": {"r²SCAN+rVV10": 2.0, "HSE06+rVV10": 2.0, "rev-vdW-DF2": 2.0, "RPBE": 2.0}, "highest_filled_and_lowest_empty_level_from_the_upper_vacuum_eV": {"r²SCAN+rVV10": [-5.13, -4.65], "HSE06+rVV10": [-5.4, -4.54]}}, "top_of_the_path": {"height_A": 0.82, "nearest_neighbours_A": {"Mo": [2.49, 2.6, 3.19, 3.27], "Se": [2.55, 2.59, 2.87, 2.96]}, "guest_hirshfeld_moment_muB": 0.51, "guest_bader_charge_e": 1.3, "sheet_bonds_made": ["Mo–Se from 3.79 to 2.77 Å"], "largest_move_of_a_sheet_atom_A": 0.7, "cell_moment_muB": {"r²SCAN+rVV10": 0.0, "HSE06+rVV10": 0.0, "rev-vdW-DF2": 2.0, "RPBE": 2.0}, "highest_filled_and_lowest_empty_level_from_the_upper_vacuum_eV": {"r²SCAN+rVV10": [-5.32, -4.89], "HSE06+rVV10": [-5.6, -4.77]}, "energy_of_bending_the_sheet_alone_eV": 1.85}, "path": {"about": "From above to below, in r²SCAN+rVV10, without the finer mesh. Energies count from the landing from above, and the images' include the smearing's entropy.", "steps": [{"minimum_eV": 0.0, "height_A": 1.68, "nearest_neighbours_A": {"Se": [2.51, 2.55, 2.68], "Mo": [2.54, 2.56]}}, {"hop": "climbed", "top_eV": 0.88, "images_height_A": [1.68, 1.46, 0.82, 0.27, -0.0], "images_eV": [0.0, 0.7, 0.88, 0.53, 0.29], "images_cell_moment_muB": [0.0, 0.0, 0.0, 0.0, 0.0]}, {"minimum_eV": 0.29, "height_A": -0.0, "nearest_neighbours_A": {"Mo": [2.2, 2.5, 3.08, 3.23], "Se": [2.73, 2.73, 2.77, 2.77]}}, {"hop": "a copy of another by symmetry", "top_eV": 0.88, "images_height_A": [0.0, -0.27, -0.82, -1.46, -1.68], "images_eV": [0.29, 0.53, 0.88, 0.7, 0.0], "images_cell_moment_muB": [0.0, 0.0, 0.0, 0.0, 0.0]}, {"minimum_eV": 0.0, "height_A": -1.68, "nearest_neighbours_A": {"Se": [2.51, 2.55, 2.68], "Mo": [2.54, 2.56]}}], "crosses_this_far_from_the_axis_A": 3.2}, "structures": {"about": "Cartesian positions in Å, from r²SCAN+rVV10, of the guest and of 24 of the sheet's atoms about its way.", "cell": [[14.866, 8.583, 0.0], [-14.866, 8.583, 0.0], [0.0, 0.0, 17.0]], "empty": ["Mo 4.09 -3.28 0.00", "Mo 2.14 -0.85 0.00", "Se 3.93 -1.35 1.68", "Se 3.93 -1.35 -1.68", "Mo 5.65 -0.39 0.00", "Mo -0.38 -0.86 0.00", "Mo -2.23 2.57 0.00", "Mo 0.11 2.32 0.00", "Se 0.83 0.56 1.72", "Se 0.83 0.56 -1.72", "Se 0.81 4.11 1.64", "Se 0.81 4.11 -1.64", "Mo 4.16 2.47 0.00", "Se 5.73 1.48 1.66", "Se 5.73 1.48 -1.66", "Mo 2.55 5.16 0.00", "Se 4.18 4.30 1.67", "Se 4.18 4.30 -1.67", "Se -0.70 -4.23 -1.68", "Mo 0.88 -3.24 0.00", "Se 2.47 -4.24 1.67", "Se 2.47 -4.24 -1.67", "Se -2.21 -1.35 1.67", "Se -2.21 -1.35 -1.67"], "landing_from_above": ["Ti 3.19 1.02 1.69", "Mo 4.07 -3.23 0.02", "Mo 2.24 -0.64 -0.02", "Se 4.04 -1.34 1.76", "Se 3.98 -1.32 -1.67", "Mo 5.74 -0.40 0.01", "Mo -0.35 -0.93 -0.01", "Mo -2.22 2.57 0.00", "Mo 0.11 2.32 0.03", "Se 0.68 0.58 1.87", "Se 0.81 0.56 -1.73", "Se 0.79 4.14 1.65", "Se 0.78 4.11 -1.64", "Mo 4.34 2.41 -0.09", "Se 5.83 1.46 1.71", "Se 5.88 1.41 -1.74", "Mo 2.49 5.14 -0.01", "Se 4.13 4.23 1.63", "Se 4.12 4.31 -1.73", "Se -0.73 -4.23 -1.67", "Mo 0.80 -3.21 0.01", "Se 2.44 -4.20 1.68", "Se 2.44 -4.19 -1.64", "Se -2.21 -1.35 1.65", "Se -2.19 -1.38 -1.68"], "deepest_minimum": ["Ti 1.67 -1.73 1.70", "Mo 4.07 -3.24 0.08", "Mo 2.79 0.27 0.09", "Se 4.13 -1.23 1.77", "Se 3.98 -1.22 -1.57", "Mo 5.81 -0.42 0.01", "Mo -0.33 -0.95 0.02", "Mo -2.24 2.57 -0.01", "Mo 0.12 2.35 0.02", "Se 0.77 0.65 1.82", "Se 0.92 0.60 -1.65", "Se 0.77 4.17 1.65", "Se 0.76 4.12 -1.66", "Mo 4.21 2.17 0.01", "Se 5.86 1.47 1.70", "Se 5.83 1.43 -1.70", "Mo 2.47 5.13 -0.01", "Se 4.10 4.16 1.63", "Se 4.10 4.15 -1.65", "Se -0.80 -4.26 -1.72", "Mo 0.74 -3.33 0.02", "Se 2.47 -4.23 1.77", "Se 2.46 -4.18 -1.61", "Se -2.23 -1.36 1.63", "Se -2.18 -1.37 -1.66"], "top_of_the_path": ["Ti 3.02 0.83 0.89", "Mo 4.33 -3.26 0.03", "Mo 2.24 -1.53 0.13", "Se 4.22 -1.29 1.75", "Se 4.10 -1.32 -1.57", "Mo 5.85 -0.32 -0.01", "Mo -0.54 -1.08 0.01", "Mo -2.18 2.54 0.06", "Mo 0.17 2.26 0.17", "Se 0.75 0.21 1.87", "Se 1.24 0.40 -1.32", "Se 0.84 4.09 1.73", "Se 0.80 3.97 -1.57", "Mo 4.42 2.60 -0.17", "Se 5.78 1.54 1.68", "Se 5.89 1.47 -1.82", "Mo 2.52 5.15 -0.02", "Se 4.19 4.35 1.61", "Se 4.13 4.43 -1.82", "Se -0.93 -4.32 -1.80", "Mo 0.38 -3.34 -0.01", "Se 2.36 -3.87 1.61", "Se 2.39 -3.95 -1.57", "Se -2.34 -1.44 1.68", "Se -2.28 -1.39 -1.72"]}, "run_times": ["relaxation with r²SCAN+rVV10 in our DFT code (3 atoms): 7 s on 8 vCPUs (AMD EPYC).", "starting structures, relaxed by the learned potential PET-MAD-S 1.6 (77 atoms): 75 s on 4 vCPUs (AMD EPYC).", "r²SCAN+rVV10 relaxations in our DFT code, with searches for lower electronic states, 30 runs (77 to 78 atoms): 185 to 2,209 s each on 16 vCPUs (AMD EPYC, Intel Xeon).", "a search for resting places and paths, by the learned potential PET-MAD-S 1.6 (78 atoms): 2,490 s on 8 vCPUs (AMD EPYC).", "r²SCAN+rVV10 climbing elastic band in our DFT code, with a search for lower electronic states at its top, 2 runs (78 atoms): 911 to 2,962 s each on 16 vCPUs (AMD EPYC).", "single points in our DFT code, with searches for lower electronic states, by r²SCAN+rVV10, rev-vdW-DF2, RPBE, 5 runs (1 to 78 atoms): 459 to 1,480 s each on 16 vCPUs (AMD EPYC, Intel Xeon).", "HSE06+rVV10 single point in our DFT code, started from r²SCAN+rVV10's, with searches for lower electronic states, 4 runs (77 to 78 atoms): 82 to 103 s each on one H200.", "single points in our DFT code, with searches for lower electronic states, by r²SCAN+rVV10 (77 atoms): 713 s on 16 vCPUs (AMD EPYC).", "HSE06+rVV10 single point in our DFT code, started from r²SCAN+rVV10's, with searches for lower electronic states (1 atoms): 15 s on one H100.", "r²SCAN+rVV10 single points of the free atom in our DFT code, from 2 starts of its spin, with searches for lower electronic states (1 atoms): 104 s on 8 vCPUs (AMD EPYC).", "rev-vdW-DF2 single points of the free atom in our DFT code, from 2 starts of its spin, with searches for lower electronic states (1 atoms): 72 s on 8 vCPUs (AMD EPYC).", "RPBE single points of the free atom in our DFT code, from 2 starts of its spin, with searches for lower electronic states (1 atoms): 42 s on 8 vCPUs (AMD EPYC).", "HSE06+rVV10 single points of the free atom in our DFT code, from 2 starts of its spin, with searches for lower electronic states (1 atoms): 213 s on 8 vCPUs (AMD EPYC).", "r²SCAN+rVV10 relaxation of the solid metal in our DFT code (2 atoms): 10 s on 8 vCPUs (AMD EPYC)."]}